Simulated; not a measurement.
{"formula": "SrCuRuO6", "space_group": "C2", "property": "magnetic ordering temperature, exchange couplings and magnons", "method": {"name": "r²SCAN+U (U = 3 eV on Cu) fit to collinear orders' energies, with a classical Monte Carlo", "program": "The DFT code and UppASD 6.0.2", "known_error": "On oxides and fluorides with a U it was mostly too low, and came within a quarter of the measured ordering temperature for 7 of 9 in our first test but only 1 of 11 in a second, where it gave 0.1 to 2 times the measured one, and it was far too high for a ferromagnetic iodide."}, "notes": ["These values belong to the calculated collinear order, which may well not be the real one, and another order would have others.", "The couplings are from the energies of collinear orders, with the relaxed crystal held. 26 runs were made, in cells of up to 36 atoms. The k-meshes have 84 to 192 points.", "The Curie–Weiss temperature is much rougher than an ordering temperature, and can have the wrong sign where couplings compete.", "A coupling's neighbours are the number of such pairs that an atom of its first site has, on average.", "With the same couplings, quantum spins S would have mean-field and Curie–Weiss temperatures (S + 1)/S times as large as these classical ones.", "With a U the couplings and magnons may still be too strong. Classical spins order too low, which can hide that in the temperature.", "The remaining notes are on the crystal's structure and ground state.", "r²SCAN+U can choose the wrong magnetic order, or give one to a crystal that really has none."], "caution": "Some of these results are doubtful; see the notes after them.", "structure": {"cell": {"a": 5.41, "b": 8.54, "c": 5.232, "beta": 95.14}, "sites": [["Sr", "2a", 0, 0, 0], ["Cu", "2b", 0, 0.6959, 0.5], ["Ru", "2b", 0, 0.3522, 0.5], ["O", "4c", 0.1151, 0.5373, 0.7024], ["O", "4c", 0.1563, 0.2463, 0.7518], ["O", "4c", 0.1942, 0.8499, 0.6662]], "relaxed_in": "r²SCAN+U (U = 3 eV on Cu)", "starting_structure": "a calculated one from the Alexandria database"}, "values": {"curie_temperature_K": 14, "mean_field_temperature_K": 21, "curie_weiss_temperature_K": 21, "model_keeps_the_order": true, "magnon_bandwidth_meV": 18, "spin_wave_stiffness_meV_Å2": 36, "exchange_stiffness_pJ_per_m": 0.12, "mean_spins_with_what_they_induce_μB": {"Ru": 1.0}, "chief_couplings": [{"pair": "Ru–Ru", "distance_Å": 5.05, "neighbours": 4, "J_meV": 1.03}, {"pair": "Ru–Ru", "distance_Å": 5.23, "neighbours": 2, "J_meV": 0.23}, {"pair": "Ru–Ru", "distance_Å": 5.41, "neighbours": 2, "J_meV": 0.42}, {"pair": "Ru–Ru", "distance_Å": 7.18, "neighbours": 2, "J_meV": 0.04}, {"pair": "Ru–Ru", "distance_Å": 7.45, "neighbours": 4, "J_meV": 0.07}, {"pair": "Ru–Ru", "distance_Å": 7.86, "neighbours": 2, "J_meV": -0.16}]}, "ground_state": {"method": "r²SCAN+U", "program": "dft", "energy_above_hull_meV_per_atom": 113, "magnetic_order": "ferromagnetic", "kind_of_order_is_decided_in_this_method": false}, "notes_on_the_results": {"notes": ["They are fitted to E = −Σ J e·e over pairs of unit vectors, so a positive J favours parallel spins. There are 7 couplings, out to 7.9 Å, which take in those of longer bonds. Of the couplings, 1 is too small to tell from none, and taken as none. The fit misses the energies by 0.04 meV per spin, where those energies span 4.4 meV per spin. In this method it is a metal, whose couplings can reach much further than these cells show, so the fit is rougher than an insulator's.", "All of one atom's couplings add up to: Ru +5.44 meV.", "In the model this order is stable against every small turn, so no spiral, canting or other order lies lower.", "Moments this small change their size as they turn, which the model leaves out, so the temperatures may be wrong by a factor of two or more.", "The magnons are from linear spin-wave theory without anisotropy. Their stiffness is the geometric mean of three principal values that run from 12 to 80 meV Å². The higher magnons would be broadened by the electrons' spin flips. The model holds these small moments at a fixed size, so its magnons may be far off.", "The remaining notes are on the crystal's structure and ground state.", "The magnetic order is undecided, since the lowest states are too close to rank with confidence.", "The gap depends on the order: in r²SCAN+U and on the same k-points, another state, with opposed spins and no net moment, has a gap of 0.31 eV.", "The crystal has moments on Ru, which has no U, and in our tests on such compounds so narrow a gap in r²SCAN+U was typically a seventh of HSE06's.", "The ground state leaves out spin–orbit coupling, which is strong on Ru, and can change or remove the moments, and with them the order and any gap."]}, "run_times": {"this_property": ["r²SCAN+U single point, 26 runs (spin-polarised): from 23 s (18 atoms, 175 k-points) to 2.2 min (36 atoms, 96 k-points) on 16 vCPUs (AMD EPYC), summing to 25 min.", "UppASD, classical Heisenberg Monte Carlo temperature scan with the model's ground state and spin waves (1 spin and 8 couplings per cell, supercells of some thousands of spins): 24 s on 16 vCPUs (AMD EPYC).", "Together these used 6.6 vCPU-hours."]}}